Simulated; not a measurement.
{"formula": "Li6Zr2O7", "space_group": "C2/c", "property": "electric field gradients and quadrupole couplings", "method": {"name": "r²SCAN", "program": "dft", "known_error": "In our tests on 74 crystals, 83 quadrupole couplings of various elements lay typically 10% from the measured ones, and within 25% four times in five, though small ones can be far off."}, "notes": ["The gradients are for atoms at rest. Vzz is the tensor's principal value of largest size. A coupling is the size of eQVzz/h, for the isotope's tabulated quadrupole moment Q (Stone, IAEA, INDC(NDS)-0833, 2021). A site's number counts its element's sites in the structure's order.", "The remaining notes are on the crystal's structure and ground state.", "The gap in r²SCAN is typically 20 to 30% too narrow, by our tests."], "values": {"sites": {"Li1": {"Vzz_1e21_V_per_m2": 0.059, "asymmetry": 0.29, "Vzz_axis": "at 69° to its shortest bond (to O)", "isotope": "7Li", "quadrupole_coupling_size_MHz": 0.057, "highest_NQR_line_MHz": 0.029}, "Li2": {"Vzz_1e21_V_per_m2": -0.129, "asymmetry": 0.6, "Vzz_axis": "towards a neighbouring O", "isotope": "7Li", "quadrupole_coupling_size_MHz": 0.125, "highest_NQR_line_MHz": 0.066}, "Li3": {"Vzz_1e21_V_per_m2": -0.135, "asymmetry": 0.16, "Vzz_axis": "towards a neighbouring O", "isotope": "7Li", "quadrupole_coupling_size_MHz": 0.131, "highest_NQR_line_MHz": 0.066}, "Zr": {"Vzz_1e21_V_per_m2": -3.0, "asymmetry": 0.05, "isotope": "91Zr", "quadrupole_coupling_size_MHz": 12.8, "highest_NQR_line_MHz": 3.83}, "O1": {"Vzz_1e21_V_per_m2": -1.7, "asymmetry": 0.39, "isotope": "17O", "quadrupole_coupling_size_MHz": 1.05, "highest_NQR_line_MHz": 0.307}, "O2": {"Vzz_1e21_V_per_m2": -1.44, "asymmetry": 0.73, "isotope": "17O", "quadrupole_coupling_size_MHz": 0.89, "highest_NQR_line_MHz": 0.246}, "O3": {"Vzz_1e21_V_per_m2": -0.6, "asymmetry": 0.64, "isotope": "17O", "quadrupole_coupling_size_MHz": 0.371, "highest_NQR_line_MHz": 0.104}, "O4": {"Vzz_1e21_V_per_m2": -1.77, "asymmetry": 0.35, "isotope": "17O", "quadrupole_coupling_size_MHz": 1.09, "highest_NQR_line_MHz": 0.321}}}, "structure": {"cell": {"a": 10.418, "b": 5.979, "c": 10.198, "beta": 100.21}, "sites": [["Li", "8f", 0.0599, 0.1441, 0.0841], ["Li", "8f", 0.0671, 0.3995, 0.6015], ["Li", "8f", 0.2064, 0.1286, 0.8956], ["Zr", "8f", 0.1834, 0.3791, 0.3645], ["O", "4e", 0, 0.3428, 0.25], ["O", "8f", 0.1214, 0.3772, 0.9785], ["O", "8f", 0.1326, 0.1311, 0.5023], ["O", "8f", 0.2543, 0.1131, 0.2574]], "relaxed_in": "r²SCAN", "starting_structure": "a measured one from the Crystallography Open Database"}, "ground_state": {"method": "r²SCAN", "program": "dft", "energy_above_hull_meV_per_atom": 0, "magnetic_order": "none"}, "run_times": {"this_property": ["r²SCAN single point with electric field gradients (30 atoms, 147 k-points): 13 s on 16 vCPUs (AMD EPYC)."]}}